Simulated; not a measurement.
{"formula": "Eu5Nb4O15", "space_group": "P-3m1", "property": "relaxed structure and formation energy", "method": {"name": "r²SCAN", "program": "dft", "known_error": "On oxides and halides in our tests, it missed measured formation enthalpies by 0.07 eV per atom and volumes by 1% on average. Its competing phases and elements may have used any of our builds. Put on one zero, their energies agreed within 0.13 meV per atom in nine of ten, but about one magnetic run in fifty ended in another state."}, "notes": ["A learned potential took the relaxation's first steps, and DFT finished it. No distortion of lower symmetry was looked for, except any that an order of spins or orbitals brings, so the crystal may be unstable against one.", "The hull is built from a list of measured and predicted phases of these elements, in the same method. Most of those were relaxed by a learned potential and then loosely by DFT, which in a few left the potential's cell as it was.", "In our tests the cohesive energies of 22 transition metals missed by 0.4 eV per atom on average, and a compound carries its elements' errors in proportion.", "The states at the Fermi level are averaged over about 0.1 eV.", "A label such as Eu1 counts that element's sites, in the structure's order.", "The formation energy is relative to distorted bcc Eu (antiferromagnetic in r²SCAN), bcc Nb and O₂ molecules.", "Our list of phases has no other structure of this formula, so none was compared.", "r²SCAN can make the volume of a compound of divalent Eu 5% too small.", "r²SCAN can choose the wrong magnetic order in a metal."], "caution": "Some of these results are doubtful; see the notes after them.", "structure": {"cell": {"a": 5.639, "c": 11.418}, "sites": [["Eu", "1a", 0, 0, 0], ["Eu", "2d", "1/3", "2/3", 0.2238], ["Eu", "2d", "1/3", "2/3", 0.5614], ["Nb", "2c", 0, 0, 0.32], ["Nb", "2d", "1/3", "2/3", 0.8954], ["O", "3e", 0.5, 0, 0], ["O", "6i", 0.1641, 0.8359, 0.8037], ["O", "6i", 0.1709, 0.8291, 0.3942]], "relaxed_in": "r²SCAN", "before_relaxation": {"source": "a calculated one from the Materials Project", "space_group": "P-3m1", "cell": {"a": 5.675, "c": 11.476}, "sites": [["Eu", "1a", 0, 0, 0], ["Eu", "2d", "1/3", "2/3", 0.2251], ["Eu", "2d", "1/3", "2/3", 0.5611], ["Nb", "2c", 0, 0, 0.321], ["Nb", "2d", "1/3", "2/3", 0.895], ["O", "3e", 0.5, 0, 0], ["O", "6i", 0.1636, 0.8364, 0.8029], ["O", "6i", 0.1721, 0.8279, 0.3955]]}}, "values": {"formation_energy_eV_per_atom": -3.176, "energy_above_hull_meV_per_atom": 16, "cohesive_energy_eV_per_atom": 6.48, "band_gap_eV": 0.0, "states_at_fermi_level_per_eV_per_atom": 0.42, "unenhanced_sommerfeld_coefficient_mJ_per_K2_per_mol_of_atoms": 0.99, "density_g_per_cm3": 7.24, "volume_Å3_per_atom": 13.1, "magnetic_order": "ferrimagnetic", "kind_of_order_is_decided_in_this_method": false, "net_moment_μB_per_formula_unit": 6.98, "dimensions_of_bonding": 3, "is_polar": false, "nearest_neighbours_Å": {"Nb–O": 1.87, "Eu–O": 2.48}, "neighbours": {"Eu1": "12 O (6 at 2.76 and 6 at 2.82 Å) [EuO₁₂ cuboctahedron]", "Eu2": "12 O (3 at 2.51, 6 at 2.84 and 3 at 3.03 Å) [EuO₁₂ cuboctahedron]", "Eu3": "12 O (3 at 2.48, 6 at 2.86 and 3 at 3.22 Å) [EuO₁₂ anticuboctahedron]", "Nb1": "6 O (3 at 1.87 and 3 at 2.14 Å) [NbO₆ octahedron, uneven bonds, angles 81 to 101°]", "Nb2": "6 O (3 at 1.96 and 3 at 2.02 Å) [NbO₆ octahedron]", "O1": "2 Nb at 2.02 Å (180° apart) and 4 Eu (2 at 2.82 and 2 at 3.03 Å)", "O2": "2 Nb at 1.96 and 2.14 Å (171° apart) and 4 Eu (1 at 2.76, 2 at 2.84 and 1 at 3.22 Å)", "O3": "1 Nb at 1.87 Å and 4 Eu (1 at 2.48, 1 at 2.51 and 2 at 2.86 Å)"}, "shortest_distances_of_other_pairs_Å": {"Eu–Nb": 3.44, "Eu–Eu": 3.54}, "lowest_mixture_of_other_formulas": [{"formula": "Eu2Nb2O7", "space_group": "Cmc2_1", "share_of_atoms": 0.55, "formation_energy_eV_per_atom": -3.191, "structure_is_by_analogy": true}, {"formula": "Eu7Nb6O21", "space_group": "R-3", "share_of_atoms": 0.283, "formation_energy_eV_per_atom": -3.163, "structure_is_by_analogy": true}, {"formula": "Eu3NbO6", "space_group": "P2_1/c", "share_of_atoms": 0.167, "formation_energy_eV_per_atom": -3.247, "structure_is_from": "the Materials Project"}], "energy_above_that_mixture_meV_per_atom": 16}, "notes_on_the_results": {"notes": ["Through its 12 O, Eu1 shares faces with 6 Eu and 8 Nb, and corners with 12 Eu. Through its 12 O, Eu2 shares faces with 7 Eu and 7 Nb, and corners with 9 Eu. Through its 12 O, Eu3 shares faces with 7 Eu and 4 Nb, and corners with 9 Eu and 3 Nb. Through its 6 O, Nb1 shares faces with 7 Eu, and corners with 3 Eu and 3 Nb (Nb–O–Nb 171°). Through its 6 O, Nb2 shares faces with 8 Eu, and corners with 6 Nb (Nb–O–Nb 171 to 180°).", "The relaxed crystal is itself among the listed phases, one from the Materials Project, and the Materials Project or the COD lists a sample in its space group.", "The magnetic order is undecided, since the lowest states are too close to rank with confidence.", "Any gap is under 0.05 eV, as the valence and conduction bands touch or nearly do. r²SCAN puts europium's filled 4f states too high, which often closes a gap, and then makes its magnetic order unreliable. In that functional the crystal's electrons nearly fill whole bands, so the real one may well be a semiconductor."]}, "run_times": {"relaxation_and_ground_state": ["r²SCAN single point (24 atoms, 36 k-points, spin-polarised): 74 s on 4 vCPUs (AMD EPYC).", "r²SCAN relaxation (24 atoms, 196 k-points, spin-polarised, 10 steps): 1.7 min on 16 vCPUs (AMD EPYC).", "r²SCAN single point, 29 runs (spin-polarised): from 9 s (24 atoms, 108 k-points, light settings) to 43 s (24 atoms, 75 k-points, light settings) on 16 vCPUs (AMD EPYC), summing to 9.4 min.", "r²SCAN single point, 2 runs (24 atoms, 75 k-points, spin-polarised, light settings): 22 to 25 s each on 4 vCPUs (AMD EPYC).", "r²SCAN single point with band energies, 2 runs (24 atoms, 450 k-points, spin-polarised): 42 s (bands at 33 k-points) and 59 s (bands at 112 k-points) on 16 vCPUs (AMD EPYC).", "Together these used 3.5 vCPU-hours."]}}